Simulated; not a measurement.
{"property": "binding energies and charge levels of a defect pair", "host": "orthorhombic Si₂N₂O", "formula": "Si2N2O", "space_group": "Cmc2_1", "defect": "a vacancy of N next to a vacancy of Si", "symbol": "v_N–v_Si", "method": "The defects' values and the gaps are calculated by DFT, and not measured. The main ones are the hybrid HSE06's, with PBE0's and r²SCAN's beside them where those were obtained. The program is the DFT code (and for some runs version 0.2.0), a plane-wave PAW code, at 420 eV, with one mean-value k-point in each supercell. In every functional the cell is held at r²SCAN's lattice, and the host's sites and the distances between them are r²SCAN's. At each charge r²SCAN relaxed many starts in the small cell (sites, bonds made or broken, spins and random moves), and the best of those in the main cell. HSE06 then relaxed the best few at the charges that might be stable, with further starts where a carrier might settle on one atom. PBE0, whose gap is wider, relaxed HSE06's lowest states again. Charged cells have Kumagai and Oba's correction (Phys. Rev. B 89, 195205), by our own code, with the static permittivity. Band edges are the perfect crystal's in the same functional, a hybrid's from a coarse mesh plus r²SCAN's change to a fine one, and they aren't shifted to the measured gap. As a check of the size, r²SCAN's lowest structures were relaxed again in the large cell. There is no spin–orbit coupling, dispersion term or vibrational energy. Each run's spin is collinear and fixed. Open shells with no net spin were tried only on dangling bonds in a covalent crystal, or where some moments had turned over by themselves. Holes on separate anions were mostly tried only with parallel spins, so their net spin is undecided.", "known_error": "Against 60 measured levels of pairs, most of them in Si and none a deep one in an oxide, this method's HSE06 missed by 0.09 eV on average and by at most 0.42, so close levels or spins may be in the wrong order, and 14 of the 60 came out metastable or at or beyond a band's edge. Against 18 measured binding energies HSE06 missed by 0.21 eV on average and by at most 0.74, nearly always binding too strongly. Other functionals' values weren't checked against measurements. Levels in wide-gap oxides and nitrides are probably less sure, since they move with the share of exact exchange. The large cell moved about 95% of r²SCAN's levels and bindings by 0.09 eV or less, though it tends to move a layered host's further. Searching 61 defects again, with three times the random moves, found a lower state in HSE06 for 5 of them, by 0.2 to 0.5 eV, and at 7 of 183 stable charges.", "definitions": "The two parts are nearest neighbours of their kinds of site, and an interstitial lies beside its partner or on an atom beside it. A binding energy is the separate parts' energy less the pair's, so it's positive where they attract. At a fixed charge the parts share it in the cheapest way that their counted states allow, which may leave a hole (h⁺) or an electron (e⁻) to the crystal. At a given Fermi level each has its own stable charge, and electrons come and go at that level. A neutral defect is the lowest of its neutral state and its charged ones with their carriers given to the crystal, at the band's edge or self-trapped. Each charge has the lowest sites, shape and spin that were found for it, so a level may join states on unlike sites. Levels are thermodynamic. Stable charges, structures and unlabelled values are HSE06's. A level at or just beyond an edge is of a localised state, and may lie inside the real gap, above all where HSE06's is too narrow. Another functional's values are for the same charges, from its own valence band, and may lie outside its own gap. They're left out where no such state was obtained in it, or its lowest isn't counted. A state isn't counted if a carrier has over 30% of its weight spread on the far half of the atoms, so shallow, hydrogen-like levels are missing, and such a donor or acceptor shows as charged across the gap. Nor is one in which the host breaks down at an extreme charge, by joining its anions with more holes than the parts bring or by further atoms leaving their sites, though most that have a milder charge's shape do count, as do most pairs with v_O at +2. Such states weren't searched in full. A state's energy is its cell's less the perfect cell's, with its electrons exchanged at the valence band's top and no reservoir for its atoms. Its nearest atoms are in Å from its middle. An atom's moment is the spin in its share of the cell, which can be a neighbour's dangling bond's. A small v is a vacancy.", "notes_with_values_in_HSE06_unless_they_name_another_method": ["Some of these results are doubtful; see the notes after them."], "band_gap_eV": {"HSE06": 6.61, "PBE0": 7.36, "r2SCAN": 5.61}, "binding_energies": {"at_fixed_charge": [{"reaction": "v_N(+1) + v_Si(+1) → v_N–v_Si(+2)", "binding_eV": {"HSE06": 1.89, "r2SCAN": 2.11}}, {"reaction": "v_N(+1) + v_Si(0) → v_N–v_Si(+1)", "binding_eV": {"HSE06": 2.75, "PBE0": 2.76, "r2SCAN": 2.84, "r2SCAN_in_the_large_cell": 2.91}}, {"reaction": "v_N(+1) + v_Si(-1) → v_N–v_Si(0)", "binding_eV": {"HSE06": 4.68, "PBE0": 4.69, "r2SCAN": 4.6, "r2SCAN_in_the_large_cell": 4.58}}, {"reaction": "v_N(+1) + v_Si(-2) → v_N–v_Si(-1)", "binding_eV": {"HSE06": 5.15, "PBE0": 5.16, "r2SCAN": 5.06, "r2SCAN_in_the_large_cell": 5.18}}, {"reaction": "v_N(0) + v_Si(-2) → v_N–v_Si(-2)", "binding_eV": {"HSE06": 5.03, "PBE0": 5.04, "r2SCAN": 5.21, "r2SCAN_in_the_large_cell": 5.26}}, {"reaction": "v_N(-1) + v_Si(-2) → v_N–v_Si(-3)", "binding_eV": {"HSE06": 5.06, "PBE0": 5.07, "r2SCAN": 5.26, "r2SCAN_in_the_large_cell": 5.29}}], "by_fermi_level_in_HSE06": [{"fermi_level": "the valence band's top", "reaction": "v_N(+3) + v_Si(+1) + 2 e⁻ → v_N–v_Si(+2)", "doubt": "Undecided, since in HSE06 it would move by +1.3 eV with the rearranged states that aren't counted.", "binding_eV": {"HSE06": 1.05}}, {"fermi_level": "mid-gap", "reaction": "v_N(0) + v_Si(-2) → v_N–v_Si(-2)", "binding_eV": {"HSE06": 5.03}}, {"fermi_level": "the conduction band's bottom", "reaction": "v_N(-2) + v_Si(-4) → v_N–v_Si(-3) + 3 e⁻", "binding_eV": {"HSE06": -0.31}}], "between_neutral_defects_in_HSE06": {"binding_eV": {"HSE06": 4.8}, "with_their_carriers_in_the_crystal": []}}, "stable_charges_in_HSE06": [2, 1, 0, -1, -2, -3], "charge_transition_levels": [{"transition": "(+2/+1)", "above_valence_band_eV": {"HSE06": 0.39, "PBE0": 0.79, "r2SCAN": -0.13, "r2SCAN_in_the_large_cell": -0.2}, "below_conduction_band_in_HSE06_eV": 6.22}, {"transition": "(+1/0)", "above_valence_band_eV": {"HSE06": 0.95, "PBE0": 1.34, "r2SCAN": 0.34, "r2SCAN_in_the_large_cell": 0.34}, "below_conduction_band_in_HSE06_eV": 5.65}, {"transition": "(0/-1)", "above_valence_band_eV": {"HSE06": 1.96, "PBE0": 2.35, "r2SCAN": 1.33, "r2SCAN_in_the_large_cell": 1.33}, "below_conduction_band_in_HSE06_eV": 4.64}, {"transition": "(-1/-2)", "above_valence_band_eV": {"HSE06": 3.13, "PBE0": 3.51, "r2SCAN": 2.17, "r2SCAN_in_the_large_cell": 2.23}, "below_conduction_band_in_HSE06_eV": 3.48}, {"transition": "(-2/-3)", "above_valence_band_eV": {"HSE06": 3.57, "PBE0": 3.96, "r2SCAN": 2.98, "r2SCAN_in_the_large_cell": 3.0}, "below_conduction_band_in_HSE06_eV": 3.04}], "parts_alone": {"v_N": {"stable_charges_in_HSE06": [3, 1, 0, -1, -2], "charge_transition_levels": [{"transition": "(+3/+1)", "above_valence_band_eV": {"HSE06": 0.42, "PBE0": 0.81, "r2SCAN": -0.35, "r2SCAN_in_the_large_cell": -0.35}, "below_conduction_band_in_HSE06_eV": 6.19}, {"transition": "(+1/0)", "above_valence_band_eV": {"HSE06": 3.0, "PBE0": 3.39, "r2SCAN": 2.32, "r2SCAN_in_the_large_cell": 2.31}, "below_conduction_band_in_HSE06_eV": 3.61}, {"transition": "(0/-1)", "above_valence_band_eV": {"HSE06": 3.61, "PBE0": 4.0, "r2SCAN": 3.03, "r2SCAN_in_the_large_cell": 3.03}, "below_conduction_band_in_HSE06_eV": 3.0}, {"transition": "(-1/-2)", "above_valence_band_eV": {"HSE06": 6.16, "PBE0": 6.56, "r2SCAN": 5.38, "r2SCAN_in_the_large_cell": 5.4}, "below_conduction_band_in_HSE06_eV": 0.45}], "levels_of_metastable_charges_between": [{"transition": "(+3/+2)", "above_valence_band_eV": {"HSE06": 0.88, "PBE0": 1.27, "r2SCAN": 0.02, "r2SCAN_in_the_large_cell": -0.02}, "below_conduction_band_in_HSE06_eV": 5.73}], "levels_at_or_just_beyond_an_edge_in_HSE06": [{"transition": "(-2/-3)", "above_valence_band_eV": {"HSE06": 6.73, "PBE0": 7.13, "r2SCAN": 6.08, "r2SCAN_in_the_large_cell": 6.12}, "below_conduction_band_in_HSE06_eV": -0.12, "below_conduction_band_in_PBE0_eV": 0.23}]}, "v_Si": {"stable_charges_in_HSE06": [1, 0, -2, -3, -4], "charge_transition_levels": [{"transition": "(+1/0)", "above_valence_band_eV": {"HSE06": 1.24, "r2SCAN": 0.6}, "below_conduction_band_in_HSE06_eV": 5.36}, {"transition": "(0/-2)", "above_valence_band_eV": {"HSE06": 2.66, "PBE0": 3.05, "r2SCAN": 1.94, "r2SCAN_in_the_large_cell": 1.97}, "below_conduction_band_in_HSE06_eV": 3.95}, {"transition": "(-2/-3)", "above_valence_band_eV": {"HSE06": 3.8, "PBE0": 4.19, "r2SCAN": 2.8, "r2SCAN_in_the_large_cell": 2.78}, "below_conduction_band_in_HSE06_eV": 2.81}, {"transition": "(-3/-4)", "above_valence_band_eV": {"HSE06": 4.49, "PBE0": 4.88, "r2SCAN": 3.93, "r2SCAN_in_the_large_cell": 4.0}, "below_conduction_band_in_HSE06_eV": 2.11}], "levels_of_metastable_charges_between": [{"transition": "(0/-1)", "above_valence_band_eV": {"HSE06": 2.88, "PBE0": 3.27, "r2SCAN": 2.1, "r2SCAN_in_the_large_cell": 2.02}, "below_conduction_band_in_HSE06_eV": 3.73}, {"transition": "(-1/-2)", "above_valence_band_eV": {"HSE06": 2.44, "PBE0": 2.82, "r2SCAN": 1.78, "r2SCAN_in_the_large_cell": 1.92}, "below_conduction_band_in_HSE06_eV": 4.17}]}}, "states": [{"method": "HSE06", "charge": 3, "stable_for_fermi_levels_eV": null, "net_spin_μB": 4, "structure": "One Si lies between the sites, with 2 O at 1.62 to 1.63 Å and 2 N at 1.70 to 1.76 Å. A 4-fold site of Si is empty, 1.25 Å from the Si. A 4-fold site of Si is empty, 2.18 Å from the Si. A 3-fold site of N is empty, 3.79 Å from the Si. Of the host's other atoms, these have drawn together: Si–Si from 3.04 to 2.55 Å, N–Si from 3.23 to 2.03 Å, Si–O from 3.34 to 1.92 Å and Si–Si from 2.94 to 2.45 Å. Its largest moments, in μB, are 1.51 on N, 1.05 on N and 0.90 on N.", "energy_eV": {"HSE06": 1031.941}, "of_which_Kumagai_Oba_correction_eV": 1.547}, {"method": "HSE06", "charge": 2, "stable_for_fermi_levels_eV": [0.0, 0.39], "net_spin_μB": 3, "structure": "One Si lies between the sites, with 2 O at 1.64 to 1.66 Å and 2 N at 1.67 to 1.74 Å. A 4-fold site of Si is empty, 1.22 Å from the Si. A 4-fold site of Si is empty, 2.13 Å from the Si. A 3-fold site of N is empty, 3.72 Å from the Si. Of the host's other atoms, these have drawn together: Si–Si from 3.04 to 2.55 Å, N–Si from 3.23 to 2.05 Å, Si–O from 3.34 to 1.92 Å and Si–Si from 2.94 to 2.45 Å. Its largest moments, in μB, are 0.92 on N, 0.87 on N and 0.83 on N.", "energy_eV": {"HSE06": 1031.645}, "of_which_Kumagai_Oba_correction_eV": 0.591, "nearest_atoms": ["Si 0.61 -0.19 1.18", "O 1.63 -1.19 1.99", "O 1.50 0.73 0.13", "N -0.44 -1.00 0.16", "N -0.25 0.70 2.39", "N -1.16 1.97 0.04", "N -1.14 -2.29 2.51", "Si 0.03 -1.82 -3.50", "Si -1.97 2.38 -3.50"], "next_state_found": {"method": "HSE06", "higher_by_eV": {"HSE06": 0.01}, "net_spin_μB": 1, "structure": "One Si lies between the sites, with 1 O at 1.57 Å, 3 N at 1.69 to 1.97 Å and 2 Si at 2.53 Å. A 4-fold site of Si is empty, 3.91 Å from the Si. A 4-fold site of Si is empty, 1.05 Å from the Si. A 3-fold site of N is empty, 2.78 Å from the Si. Of the host's other atoms, these have drawn together: N–O from 2.72 to 1.50 Å. Its largest moments, in μB, are 0.85 on N."}}, {"method": "HSE06", "charge": 1, "stable_for_fermi_levels_eV": [0.39, 0.95], "net_spin_μB": 2, "structure": "One Si lies between the sites, with 2 O at 1.63 to 1.64 Å and 2 N at 1.72 to 1.93 Å. A 3-fold site of N is empty, 2.49 Å from the Si. A 4-fold site of Si is empty, 1.71 Å from the Si. A 4-fold site of Si is empty, 1.55 Å from the Si. Of the host's other atoms, these have drawn together: Si–Si from 2.94 to 2.44 Å and N–N from 2.79 to 1.39 Å. Its largest moments, in μB, are 0.85 on N, 0.47 on N and 0.41 on N.", "energy_eV": {"HSE06": 1032.032}, "of_which_Kumagai_Oba_correction_eV": 0.103, "nearest_atoms": ["Si 0.68 0.33 0.33", "N -0.43 0.81 -1.17", "N -0.42 0.25 -2.45", "O 1.55 1.52 1.04", "Si -1.27 -1.64 1.06", "O 1.72 -0.53 -0.59", "Si -1.22 -3.00 -0.96", "N -0.17 -0.39 1.63", "N -1.07 2.62 1.97"], "next_state_found": {"method": "HSE06", "higher_by_eV": {"HSE06": 0.08}, "net_spin_μB": 2, "structure": "One Si lies between the sites, with 2 O at 1.63 to 1.71 Å, 2 N at 1.73 to 1.85 Å and 1 Si at 2.51 Å. A 4-fold site of Si is empty, 1.77 Å from the Si. A 4-fold site of Si is empty, 1.95 Å from the Si. A 3-fold site of N is empty, 2.03 Å from the Si. Its largest moments, in μB, are 0.86 on N and 0.85 on N."}}, {"method": "HSE06", "charge": 0, "stable_for_fermi_levels_eV": [0.95, 1.96], "net_spin_μB": 1, "structure": "One Si lies between the sites, with 2 O at 1.64 to 1.66 Å and 2 N at 1.76 to 1.81 Å. A 3-fold site of N is empty, 2.50 Å from the Si. A 4-fold site of Si is empty, 1.67 Å from the Si. A 4-fold site of Si is empty, 1.54 Å from the Si. Of the host's other atoms, these have drawn together: Si–Si from 2.94 to 2.44 Å and N–N from 2.79 to 1.56 Å. Its largest moments, in μB, are 0.85 on N.", "energy_eV": {"HSE06": 1032.984}, "of_which_Kumagai_Oba_correction_eV": 0, "nearest_atoms": ["Si 0.67 0.37 0.28", "N -0.43 0.80 -1.08", "N -0.33 0.17 -2.50", "O 1.57 1.52 1.07", "Si -1.25 -1.62 1.07", "Si -1.22 -2.99 -0.95", "O 1.75 -0.55 -0.54", "N -0.15 -0.39 1.64", "N -1.08 2.60 1.99"], "next_state_found": {"method": "HSE06", "higher_by_eV": {"HSE06": 0.57}, "net_spin_μB": 1, "structure": "One Si lies between the sites, with 2 O at 1.62 to 1.72 Å, 2 N at 1.74 to 1.85 Å and 1 Si at 2.50 Å. A 4-fold site of Si is empty, 1.75 Å from the Si. A 4-fold site of Si is empty, 1.96 Å from the Si. A 3-fold site of N is empty, 2.03 Å from the Si. Its largest moments, in μB, are 0.86 on N."}}, {"method": "HSE06", "charge": -1, "stable_for_fermi_levels_eV": [1.96, 3.13], "net_spin_μB": 0, "structure": "One Si lies between the sites, with 2 O at 1.65 Å and 2 N at 1.76 to 1.81 Å. A 3-fold site of N is empty, 2.52 Å from the Si. A 4-fold site of Si is empty, 1.69 Å from the Si. A 4-fold site of Si is empty, 1.51 Å from the Si. Of the host's other atoms, these have drawn together: Si–Si from 2.94 to 2.44 Å and N–N from 2.79 to 1.56 Å.", "energy_eV": {"HSE06": 1034.947}, "of_which_Kumagai_Oba_correction_eV": 0.383, "nearest_atoms": ["Si 0.67 0.39 0.29", "N -0.43 0.81 -1.08", "N -0.33 0.16 -2.50", "Si -1.24 -1.63 1.07", "O 1.60 1.51 1.06", "Si -1.22 -2.99 -0.95", "O 1.74 -0.54 -0.54", "N -0.14 -0.41 1.64", "N -1.03 2.57 1.97"], "next_state_found": {"method": "HSE06", "higher_by_eV": {"HSE06": 0.49}, "net_spin_μB": 0, "structure": "One Si lies between the sites, with 2 O at 1.63 to 1.71 Å, 2 N at 1.73 to 1.86 Å and 1 Si at 2.50 Å. A 4-fold site of Si is empty, 1.75 Å from the Si. A 4-fold site of Si is empty, 1.96 Å from the Si. A 3-fold site of N is empty, 2.03 Å from the Si."}}, {"method": "HSE06", "charge": -2, "stable_for_fermi_levels_eV": [3.13, 3.57], "net_spin_μB": 1, "structure": "One Si lies between the sites, with 2 O at 1.64 to 1.67 Å and 2 N at 1.67 to 1.75 Å. A 3-fold site of N is empty, 2.73 Å from the Si. A 4-fold site of Si is empty, 1.98 Å from the Si. A 4-fold site of Si is empty, 1.27 Å from the Si. Its largest moments, in μB, are 0.63 on N and 0.24 on N.", "energy_eV": {"HSE06": 1038.074}, "of_which_Kumagai_Oba_correction_eV": 1.307, "nearest_atoms": ["Si 0.69 0.50 0.48", "Si -1.21 -1.63 1.01", "Si -1.20 -3.00 -1.06", "N -0.41 1.11 -0.61", "O 1.70 1.51 1.30", "O 1.71 -0.45 -0.45", "N -0.26 -0.10 -2.92", "N -0.12 -0.46 1.71", "N -1.01 2.59 1.92"], "next_state_found": {"method": "HSE06", "higher_by_eV": {"HSE06": 0.32}, "net_spin_μB": 1, "structure": "One Si lies between the sites, with 2 O at 1.66 to 1.68 Å and 2 N at 1.69 to 1.74 Å. A 4-fold site of Si is empty, 1.37 Å from the Si. A 4-fold site of Si is empty, 1.92 Å from the Si. A 3-fold site of N is empty, 3.55 Å from the Si. Of the host's other atoms, these have drawn together: Si–Si from 3.04 to 2.55 Å. Its largest moments, in μB, are 0.77 on N and 0.12 on N."}}, {"method": "HSE06", "charge": -3, "stable_for_fermi_levels_eV": [3.57, 6.61], "net_spin_μB": 0, "structure": "One Si lies between the sites, with 2 O at 1.68 to 1.71 Å and 1 N at 1.79 Å. A 4-fold site of Si is empty, 1.08 Å from the Si. A 3-fold site of N is empty, 1.26 Å from the Si. A 4-fold site of Si is empty, 1.98 Å from the Si.", "energy_eV": {"HSE06": 1041.644}, "of_which_Kumagai_Oba_correction_eV": 2.689, "nearest_atoms": ["Si -0.40 0.01 0.43", "Si 1.11 -1.56 -1.04", "O -1.55 -0.92 1.21", "O -1.47 0.92 -0.53", "N 0.28 0.98 1.77", "N 1.11 -1.86 1.97", "N 0.24 0.93 -3.02", "N 1.18 2.33 -0.46"], "next_state_found": {"method": "HSE06", "higher_by_eV": {"HSE06": 0.41}, "net_spin_μB": 0, "structure": "A 4-fold site of Si is empty. A 3-fold site of N is empty. The two empty sites are 1.73 Å apart."}}, {"method": "HSE06", "charge": -4, "stable_for_fermi_levels_eV": null, "net_spin_μB": 1, "structure": "One Si lies between the sites, with 2 O at 1.72 to 1.76 Å and 1 N at 1.85 Å. A 4-fold site of Si is empty, 1.08 Å from the Si. A 3-fold site of N is empty, 1.27 Å from the Si. A 4-fold site of Si is empty, 1.96 Å from the Si. Its largest moments, in μB, are 0.32 on Si and 0.29 on Si.", "energy_eV": {"HSE06": 1049.235}, "of_which_Kumagai_Oba_correction_eV": 4.62}], "search": {"charges_tried": [-5, -4, -3, -2, -1, 0, 1, 2, 3], "r2SCAN_relaxations_in_the_small_cell": 598, "r2SCAN_relaxations_in_the_main_cell": 77, "HSE06_relaxations": 44}, "host_crystal": {"lattice": "relaxed in r²SCAN", "primitive_cell_Å": ["0.0000 0.0000 4.8561", "4.4422 2.7507 0.0000", "-4.4422 2.7507 0.0000"], "atoms_Å": ["Si -2.8714 3.5795 4.8557", "Si 2.8714 1.9219 2.4276", "Si 2.8714 3.5795 4.8557", "Si -2.8714 1.9219 2.4276", "O 0.0000 1.1598 0.2482", "O 0.0000 4.3416 2.6763", "N -2.5025 3.4336 3.1812", "N 2.5025 2.0679 0.7531", "N 2.5025 3.4336 3.1812", "N -2.5025 2.0679 0.7531"], "static_permittivity_in_r2SCAN_xx_yy_zz": [5.3, 6.1, 6.4], "supercells": {"small": {"atoms": 80, "nearest_image_Å": 10.4}, "main": {"atoms": 160, "nearest_image_Å": 13.5, "matrix": [[-2, 2, 1], [-2, -2, -1], [0, -2, 1]], "k_point": [0.23, 0.27, -0.25]}, "large": {"atoms": 320, "nearest_image_Å": 17.2}}}, "notes_on_the_results": {"notes_with_values_in_HSE06_unless_they_name_another_method": ["v_N–v_Si(+2) has another spin within 0.1 eV, so its spin is undecided.", "v_N–v_Si(-1) is metastable: in r²SCAN the same atoms are 3.28 eV lower as another defect, which isn't counted and wasn't itself searched. There: One O lies on a 3-fold site of N, with 2 Si at 1.62 to 1.63 Å. A 4-fold site of Si is empty, 1.92 Å from the O. A 2-fold site of O is empty, 2.86 Å from the O. The two empty sites are 1.62 Å apart.", "v_N–v_Si(-2) is metastable: in r²SCAN the same atoms are 2.42 eV lower as another defect, which isn't counted and wasn't itself searched. There: One O lies on a 3-fold site of N, with 2 Si at 1.62 to 1.63 Å. A 2-fold site of O is empty, 2.87 Å from the O. A 4-fold site of Si is empty, 1.93 Å from the O. The two empty sites are 1.62 Å apart. Its largest moments, in μB, are 0.67 on Si.", "v_N–v_Si(-3) is metastable: in r²SCAN the same atoms are 0.12 eV lower as another defect, which isn't counted and wasn't itself searched. There: One Si lies between the sites, with 2 O at 1.62 to 1.69 Å, 1 N at 1.76 Å and 1 Si at 2.45 Å. One O lies on a 3-fold site of N, with 2 Si at 1.61 to 1.62 Å. A 2-fold site of O is empty, 1.66 Å from the Si and 2.65 Å from the O. A 4-fold site of Si is empty, 1.25 Å from the Si and 1.70 Å from the O. A 4-fold site of Si is empty, 2.12 Å from the Si and 1.86 Å from the O. Those two atoms are 1.62 Å apart.", "v_N–v_Si(-3) has a charge correction of 2.7 eV, so its energy is less sure.", "In r²SCAN, at some Fermi levels, the atoms of v_N–v_Si are lower as another defect of charge -1, which isn't counted. There: One O lies on a 3-fold site of N, with 2 Si at 1.62 to 1.63 Å. A 4-fold site of Si is empty, 1.92 Å from the O. A 2-fold site of O is empty, 2.86 Å from the O. The two empty sites are 1.62 Å apart.", "v_N–v_Si(+3) has a state in which atoms of the host have joined or left their sites to take the further holes, which isn't counted. It would lie under the less positive charges for a Fermi level below 0.86 eV.", "v_N(+3) is metastable: in r²SCAN the same atoms are 1.28 eV lower as another defect, which isn't counted and wasn't itself searched. There: One O lies on a 3-fold site of N, with 3 Si at 1.65 to 1.90 Å. A 2-fold site of O is empty, 2.71 Å from the O.", "v_N(0) is metastable: in r²SCAN the same atoms are 0.38 eV lower as another defect, which isn't counted and wasn't itself searched. There: One O lies 0.37 Å from a 3-fold site of N, with 2 Si at 1.64 to 1.65 Å. A 2-fold site of O is empty, 3.08 Å from the O. Of the host's other atoms, these have drawn together: Si–Si from 3.14 to 2.43 Å. Its largest moments, in μB, are 0.59 on Si, 0.10 on O and 0.10 on Si.", "In r²SCAN, at some Fermi levels, the atoms of v_N are lower as another defect of charge 0, which isn't counted. There: One O lies 0.37 Å from a 3-fold site of N, with 2 Si at 1.64 to 1.65 Å. A 2-fold site of O is empty, 3.08 Å from the O. Of the host's other atoms, these have drawn together: Si–Si from 3.14 to 2.43 Å. Its largest moments, in μB, are 0.59 on Si, 0.10 on O and 0.10 on Si.", "v_Si(+1) wasn't searched in full, and its shape wasn't carried to further charges or to pairs, so a pair's binding against it may be too weak.", "v_Si(-2) has more of the host's atoms off their sites than at -4, so its further carriers may be held by the rearranged host as much as by the defect.", "v_Si(-3) has a charge correction of 2.6 eV, so its energy is less sure.", "v_Si(-4) has a charge correction of 4.5 eV, so its energy is less sure.", "v_Si(-4) fits a point charge poorly, so its correction may be off by 0.2 eV, by a rough estimate.", "In r²SCAN, at some Fermi levels, the atoms of v_Si are lower as another defect of charge +2, which isn't counted. There: One N lies 0.82 Å from a 4-fold site of Si, with 2 N at 1.31 to 1.34 Å. A 3-fold site of N is empty, 1.85 Å from the N. Of the host's other atoms, these have drawn together: N–Si from 3.23 to 2.08 Å."]}, "run_times": ["search of many r²SCAN relaxations, four at a time, in the small cell, 15 runs (78 to 79 atoms): 676 to 2,691 s each on 16 vCPUs (AMD EPYC).", "r²SCAN relaxation, in the main cell, 78 runs: 28 to 1,238 s each on 8 vCPUs (AMD EPYC, Intel Xeon).", "HSE06 band edges, in the primitive cell (10 atoms): 25 s on 32 vCPUs (AMD EPYC).", "r²SCAN band edges, in the primitive cell, 2 runs (10 atoms): 5 to 22 s each on 32 vCPUs (AMD EPYC).", "HSE06 relaxation, in the main cell, 45 runs: 6 to 21 s each on one H100.", "r²SCAN relaxation, in the large cell, 7 runs: 4 to 9 s each on one H100.", "PBE0 relaxation, in the main cell, 7 runs: 5 to 9 s each on one H100.", "PBE0 band edges, in the primitive cell (10 atoms): 18 s on 32 vCPUs (AMD EPYC)."]}